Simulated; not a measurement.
{"formula": "Li2O", "space_group": "Pnma", "property": "point defect", "of": {"defect": "Na on Li's site", "site": ["Li", "4c", 0.011, 0.25, 0.159]}, "method": {"name": "r²SCAN supercell at one k-point, searched from several starting structures in PBEsol, corrected for its size, and set against HSE06's band edges", "program": "VASP 6.6.1, with our DFT code for the band edges and the permittivity, and pydefect 0.10.1 for the correction", "known_error": "This sort of defect wasn't checked systematically, but donors' levels deeper than 0.1 eV were 0.4 eV from measured ones on average, and anion vacancies' 0.6 eV, and localised holes were up to 0.8 eV too deep; formation energies were 0.5 eV off for Schottky and Frenkel pairs, nearly all in halides, and a like calculation of neutral oxygen vacancies was 0.8 eV off."}, "notes": ["An electron that might trap itself beside it wasn't sought. Only the nearest neighbours are listed, so longer bonds may be left out. HSE06 often makes so wide a gap too narrow, by a few tenths of an eV or, in the widest, by over 2 eV, so levels may lie further from one edge or both than is given, and one just inside the true gap may be missed. The edges' error also passes into the formation energies of charged states, and of those with a shallow or localised carrier.", "The remaining notes are on the crystal's structure and ground state.", "The gap in r²SCAN is typically 20 to 30% too narrow, by our tests."], "caution": "Some of these results are doubtful; see the notes after them.", "values": {"host_band_gap_eV": 7.49, "stable_charges": [1, 0], "transition_levels": [{"charges": "+1/0", "above_valence_band_eV": 0.88, "below_conduction_band_eV": 6.61, "kind": "hole localised at the defect"}], "formation_energy_with_fermi_level_at_valence_band_top_eV": {"+1": -0.44, "0": 0.44}, "formation_energy_with_fermi_level_in_mid_gap_eV": 0.44, "growth_for_these_energies": {"favours_the_defect": "most", "chemical_potentials_from_elements_at_0_K_eV": {"Na": -1.59, "Li": -2.29}, "in_equilibrium_with": ["solid NaLiO from OQMD"]}, "unpaired_electrons": {"+1": 1, "0": 0}, "capture_of_a_carrier": {"charge_before": 1, "captures": "electron", "zero_phonon_line_eV": 6.61, "relaxation_energy_eV": 1.4, "mean_phonon_energy_meV": 70, "huang_rhys_factor": 20.1, "classical_barrier_to_nonradiative_capture_eV": 4.83, "emission_peak_if_radiative_eV": 5.21, "emission_width_at_300_K_eV": 0.79}}, "structure": {"cell": {"a": 5.054, "b": 3.089, "c": 5.813}, "sites": [["Li", "4c", 0.011, 0.25, 0.159], ["Li", "4c", 0.141, 0.25, 0.5799], ["O", "4c", 0.2541, 0.25, 0.9005]], "relaxed_in": "r²SCAN", "starting_structure": "a calculated one from the Materials Cloud three-dimensional crystals database, as copied in the data set Massive Atomic Diversity"}, "ground_state": {"method": "r²SCAN", "program": "our DFT code", "energy_above_hull_meV_per_atom": 89, "magnetic_order": "none"}, "notes_on_the_results": {"notes": ["Charges from +2 to −2 were calculated, in a supercell of 96 atoms whose images lie 9.9 Å apart. There, at one mean-value k-point, away from Γ, VASP relaxed 18 defect structures with PBEsol, and then, with r²SCAN, the best at each charge that the defect held. A relaxation stops, often at its first step in the second functional, once it is predicted to gain under 4 meV more in the first or 8 meV in the second, and that gain is counted. One that runs out of steps may have up to 50 meV left. The size correction (after Kumagai and Oba) uses a static permittivity of 11.6 to 14.8 by axis. Of two sites it is on the one that is lowest at a charge of 0, by 0.64 eV in PBEsol. Its other charges were started only there, and on another site its levels may differ.", "Aligned by the mean electrostatic potential, HSE06's valence-band top lies 0.83 eV below r²SCAN's, and its conduction-band bottom 0.07 eV above r²SCAN's, whose gap is 6.59 eV with the supercell's settings. Unless it is said below, a deep level stays put while those edges move, so its depth changes by that edge's shift.", "At the level (+1/0) the hole is localised on a pair of O that were 2.96 Å apart. Its energy is taken from the orbital that it empties, in the distorted cell with that orbital filled, since r²SCAN would spread it out, and moves with the valence-band top from r²SCAN to HSE06.", "At a charge of 0, it has 5 O at 2.20 to 2.32 Å and 8 Li at 2.26 to 2.59 Å, where Li had 5 O at 1.94 to 2.40 Å and 8 Li at 2.30 to 2.53 Å. At a charge of +1 the defect has the localised hole. It is shared by two O, which close from 2.96 to 2.60 Å and hold 51% and 35% of its orbital.", "At a charge of +1 the defect can capture an electron from the conduction-band bottom, which frees 6.61 eV. The atoms then move, by 2.0 amu^½ Å in mass-weighted distance, and give 1.40 eV to phonons, so the emission peaks at 5.21 eV. Of that relaxation, 0.56 eV is the correction for the cell's size, mostly for the ions' polarisation beyond it. The motion and its forces are only those within the cell. By the forces that set off that motion, the phonons' mean energy is 70 meV, and so the Huang–Rhys factor is 20. That makes the band 0.74 eV wide at half its height in the cold, and 0.79 eV at 300 K. The two states' parabolas cross 4.8 eV up, which is the classical barrier to capture without light. Any error in HSE06's gap passes into these energies. Stiff modes rule the phonons' mean energy, so the Huang–Rhys factor is a lower bound. The electron is taken from its band's edge, though by this method it first traps itself in this crystal, by 0.82 eV, which would lower the zero-phonon line by as much. In our tests in GaN, this method's emission peaks were 0.15 to 0.9 eV too low.", "By this method a hole also traps itself in the perfect crystal, by 0.61 eV, so no more than the rest of its depth binds it to the defect.", "With the Fermi level at the valence-band top, the formation energy is 1.57 eV at a charge of +2. By these runs that charge is never stable, and in a larger cell the defect may not keep it.", "O₂ is taken as no richer than at 1000 K and 1 bar, and all else is at 0 K. With the Fermi level less than 0.44 eV above the valence-band top its energy is below zero, so it would form until it had pushed the Fermi level back.", "The remaining notes are on the crystal's structure and ground state.", "The crystal lies 89 meV per atom above another structure of this formula, a measured one (COD 4121514) in space group Fm-3m."]}, "run_times": {"this_property": ["Our DFT code, r²SCAN single point (12 atoms, 108 k-points): 5 s on 4 vCPUs (AMD EPYC).", "Our DFT code, HSE06 single point (12 atoms, 72 k-points): 8 s on 16 vCPUs (AMD EPYC).", "Our DFT code, r²SCAN single point with band energies (12 atoms, 250 k-points, bands at 4 k-points): 6 s on 4 vCPUs (AMD EPYC).", "Our DFT code, r²SCAN DFPT Γ-point phonons, permittivity and Born charges with their ground state (12 atoms, 108 k-points, further k-points of its own for the field's response): 8 s on 16 vCPUs (AMD EPYC).", "pydefect, finite-size charge corrections, 20 runs: 2 to 3 s each on 4 vCPUs, summing to 48 s.", "Its runs, timed or not, include those on the perfect crystal, and any on an element, but not those behind its hull of competing phases."]}}